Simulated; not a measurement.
{"formula": "Rh4IrZn5", "space_group": "P4/mmm", "property": "relaxed structure and formation energy", "method": {"name": "r²SCAN", "program": "dft", "known_error": "On alloys and other crystals with few anions or none in our tests, it missed measured formation enthalpies by 0.05 eV per atom and volumes by 1.5% on average. Its competing phases and elements may have used any of our builds. Put on one zero, their energies agreed within 0.13 meV per atom in nine of ten, but about one magnetic run in fifty ended in another state."}, "notes": ["A learned potential took the relaxation's first steps, and DFT finished it. No distortion of lower symmetry was looked for, except any that an order of spins or orbitals brings, so the crystal may be unstable against one.", "The values with spin–orbit coupling rest on a further run, with no atom moved. All the others leave it out.", "The hull is built from a list of measured and predicted phases of these elements, in the same method. Most of those were relaxed by a learned potential and then loosely by DFT, which in a few left the potential's cell as it was.", "In our tests the cohesive energies of 22 transition metals missed by 0.4 eV per atom on average, and a compound carries its elements' errors in proportion.", "The states at the Fermi level are averaged over about 0.1 eV.", "A label such as Rh1 counts that element's sites, in the structure's order.", "The formation energy is relative to fcc Rh, fcc Ir and hcp Zn.", "Our list of phases has no other structure of this formula, so none was compared."], "values": {"formation_energy_eV_per_atom": -0.384, "energy_above_hull_meV_per_atom": 18, "cohesive_energy_eV_per_atom": 4.01, "band_gap_eV": 0.0, "states_at_fermi_level_per_eV_per_atom": 0.53, "unenhanced_sommerfeld_coefficient_mJ_per_K2_per_mol_of_atoms": 1.25, "density_g_per_cm3": 11.58, "volume_Å3_per_atom": 13.35, "magnetic_order": "none", "formation_energy_with_spin_orbit_eV_per_atom": -0.38, "band_gap_with_spin_orbit_eV": 0.0, "states_at_fermi_level_with_spin_orbit_per_eV_per_atom": 0.57, "dimensions_of_bonding": 3, "is_polar": false, "nearest_neighbours_Å": {"Rh–Zn": 2.58, "Ir–Zn": 2.6}, "neighbours": {"Rh1": "8 Zn (4 at 2.58 and 4 at 2.59 Å), 5 Rh (1 at 2.98 and 4 at 2.99 Å) and 1 Ir at 3.01 Å", "Rh2": "8 Zn (4 at 2.58 and 4 at 2.59 Å) and 6 Rh (1 at 2.98 and 5 at 2.99 Å)", "Ir": "8 Zn at 2.60 Å, 4 Ir at 2.99 Å and 2 Rh at 3.01 Å", "Zn1": "8 Rh at 2.59 Å and 6 Zn (2 at 2.98 and 4 at 2.99 Å)", "Zn2": "4 Rh at 2.58 Å, 4 Ir at 2.60 Å and 6 Zn (1 at 2.98, 4 at 2.99 and 1 at 3.03 Å)", "Zn3": "8 Rh (4 at 2.58 and 4 at 2.59 Å) and 6 Zn (2 at 2.98 and 4 at 2.99 Å)"}, "lowest_mixture_of_other_formulas": [{"formula": "Rh3Zn4", "space_group": "R-3", "share_of_atoms": 0.7, "formation_energy_eV_per_atom": -0.451, "structure_is_from": "Alexandria"}, {"formula": "RhZn", "space_group": "Pm-3m", "share_of_atoms": 0.2, "formation_energy_eV_per_atom": -0.436, "structure_is_from": "the Materials Project"}, {"formula": "Ir", "share_of_atoms": 0.1}], "energy_above_that_mixture_meV_per_atom": 18}, "structure": {"cell": {"a": 2.987, "c": 14.959}, "sites": [["Rh", "2g", 0, 0, 0.2009], ["Rh", "2g", 0, 0, 0.4001], ["Ir", "1a", 0, 0, 0], ["Zn", "1d", 0.5, 0.5, 0.5], ["Zn", "2h", 0.5, 0.5, 0.1014], ["Zn", "2h", 0.5, 0.5, 0.3006]], "relaxed_in": "r²SCAN", "before_relaxation": {"source": "a calculated one from the Alexandria database", "space_group": "P4/mmm", "cell": {"a": 3.028, "c": 15.097}, "sites": [["Rh", "2g", 0, 0, 0.2004], ["Rh", "2g", 0, 0, 0.4001], ["Ir", "1a", 0, 0, 0], ["Zn", "1d", 0.5, 0.5, 0.5], ["Zn", "2h", 0.5, 0.5, 0.101], ["Zn", "2h", 0.5, 0.5, 0.3004]]}}, "notes_on_the_results": {"notes": ["No lower state came from starting with parallel or opposed spins."]}, "run_times": {"relaxation_and_ground_state": ["The learned potential PET-MAD, first guess at the structure, which DFT may not use (10 atoms): 13 s on 4 vCPUs (AMD EPYC).", "r²SCAN single point, 6 runs (10 atoms): from 9 s (64 k-points, spin-polarised) to 17 s (288 k-points, spin-polarised, light settings) on 4 vCPUs (AMD EPYC), summing to 83 s.", "r²SCAN single point, 4 runs (20 atoms, 144 k-points, spin-polarised, light settings): 12 to 16 s each on 16 vCPUs (AMD EPYC), summing to 55 s.", "r²SCAN relaxation, 2 runs (10 atoms, 4 steps): 8 s (324 k-points) and 11 s (676 k-points) on 16 vCPUs (AMD EPYC).", "r²SCAN single point with band energies (10 atoms, 324 k-points, bands at 169 k-points): 9 s on 16 vCPUs (AMD EPYC).", "r²SCAN single point with density of states (10 atoms, 162 k-points, 1,296-point k-mesh for the density of states): 17 s on 4 vCPUs (AMD EPYC).", "r²SCAN+SOC single point with density of states (10 atoms, 162 k-points, 1,296-point k-mesh for the density of states): 26 s on 16 vCPUs (AMD EPYC).", "Together these used 37 vCPU-minutes."]}}